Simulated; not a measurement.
{"formula": "Cs2MnAuCl6", "space_group": "I4/mmm", "property": "magnetic ground state among collinear orders", "method": {"name": "r²SCAN+U+rVV10 (U = 1.7 eV on Mn)", "program": "dft", "known_error": "On oxides and halides with a U in our tests, it told rightly whether a magnet has a net moment or is an antiferromagnet in 158 of 184, missed measured ordered moments by 0.3 μB on average, and gave an order to 10 of 11 that really have none. Its competing phases and elements may have used any of our builds. Put on one zero, their energies agreed within 0.13 meV per atom in nine of ten, but about one magnetic run in fifty ended in another state."}, "notes": ["The moments are spins alone, and a site's is that within a sphere whose radius is about 0.4 of its atom's shortest bond.", "A label such as Cl2 counts that element's sites, in the structure's order.", "The values with spin–orbit coupling rest on a further run, with no atom moved and the spins started along c. All the others leave it out."], "caution": "Some of these results are doubtful; see the notes after them.", "values": {"magnetic_order": "ferrimagnetic", "kind_of_order_is_decided_in_this_method": true, "net_moment_μB_per_formula_unit": 4.0, "magnetisation_T": 0.17, "site_moments_μB": {"Mn": 4.24, "Au": -0.36, "Cl2": -0.06}, "with_spin_orbit": {"sizes_of_spin_moments_μB": {"Mn": 4.25, "Au": 0.36}, "net_spin_moment_μB_per_formula_unit": 4.01}, "without_it_on_the_same_k_points": {"sizes_of_spin_moments_μB": {"Mn": 4.24, "Au": 0.36}, "net_spin_moment_μB_per_formula_unit": 4.0}, "list_of_orders_from_another_structure_or_filling": [{"order": "parallel spins on Mn with Au opposed", "energy_meV_per_magnetic_atom": 0}, {"order": "spins opposed in 1/4 of the Mn–Mn pairs at 7.22 Å and half at 7.34 Å (0.2 μB on Au)", "energy_meV_per_magnetic_atom": 42}, {"order": "spins opposed in half of the Mn–Mn pairs at 7.22 Å and all at 7.34 Å (0.1 μB on Au)", "energy_meV_per_magnetic_atom": 54}, {"order": "spins opposed in half of the Mn–Mn pairs at 7.22 Å and half at 7.34 Å (no moment on Au)", "energy_meV_per_magnetic_atom": 95}, {"order": "spins opposed in all of the Mn–Mn pairs at 7.22 Å and none at 7.34 Å (0.3 μB on Au)", "energy_meV_per_magnetic_atom": 111}]}, "structure": {"cell": {"a": 7.108, "c": 10.855}, "sites": [["Cs", "4d", 0, 0.5, 0.25], ["Mn", "2a", 0, 0, 0], ["Au", "2b", 0, 0, 0.5], ["Cl", "4e", 0, 0, 0.2179], ["Cl", "8h", 0.2554, 0.2554, 0]], "relaxed_in": "r²SCAN+U+rVV10 (U = 1.7 eV on Mn)", "starting_structure": "a calculated one from the Alexandria database"}, "ground_state": {"method": "r²SCAN+U+rVV10", "program": "dft", "energy_above_hull_meV_per_atom": 50}, "notes_on_the_results": {"notes": ["By their coarse meshes of k-points, the list's energies can be several meV off.", "The runs in the list of orders had another structure, spin state or filling of the orbitals than the ground state, so their energies don't measure the coupling of its spins.", "The crystal's relaxation moved far from the starting structure.", "The pairs that Cl bridges at over 140° are Au–Cl–Mn at 5.03 Å (180°) and 5.43 Å (180°), all opposed.", "This is the lowest state found from eight collinear starts. The list's distances and energies, per Mn, are from rougher runs with fewer k-points, on the structure to which parallel spins first relaxed. With the two compared states relaxed and with the full k-points, the best other state whose large spins aren't parallel lies 1.0 meV per Mn higher. The best other state turns over less often than the simplest orders do, as with two layers up and two down, or unevenly, as with one spin in four. Against parallel spins, the lowest of the simplest lies at +54 meV per Mn in the rougher runs.", "Parallel spins gain 98 meV per Mn by a distortion that changes the crystal's symmetry, to which an opposed order led, and the comparison allows for that.", "The crystal has moments on Au, which has no U, and in our tests on such compounds the gap in r²SCAN+U+rVV10 was typically a third of HSE06's."]}}